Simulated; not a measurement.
{"formula": "YAl2Ge2", "space_group": "P-3m1", "property": "Raman spectrum", "method": {"name": "harmonic modes at Γ, from force constants by perturbation theory in r²SCAN", "program": "The DFT code, with our own scripts for the modes and their symmetries", "known_error": "In our tests on 8 metals, half of 23 measured Raman lines were met within 2.1%, but three were 13 to 15% off."}, "notes": ["Only a few kinds of bond are examined in naming a mode's motion, so it may also stretch others.", "The lines' areas aren't calculated.", "The k-points can move a metal's low modes far: in our tests a denser mesh raised one by half in one metal, and made a large imaginary one real in another."], "caution": "Some of these results are doubtful; see the notes after them.", "values": {"lines_allowed_by_symmetry": 4, "strongest_line_cm-1": null, "strongest_line_percent_of_area": null, "strongest_line_efficiency_1e-9_per_cm_per_sr": null, "total_efficiency_1e-9_per_cm_per_sr": null, "lines": [{"frequency_cm-1": 114, "symmetry": "Eg", "kinetic_energy_and_motion": "Ge 71%, Al 29%"}, {"frequency_cm-1": 166, "symmetry": "A1g", "kinetic_energy_and_motion": "Ge 82%, Al 18%"}, {"frequency_cm-1": 283, "symmetry": "A1g", "kinetic_energy_and_motion": "Al 82%, Ge 18%; stretches Al–Ge"}, {"frequency_cm-1": 301, "symmetry": "Eg", "kinetic_energy_and_motion": "Al 71%, Ge 29%; stretches Al–Ge"}], "optical_modes_by_where_symmetry_allows_them": {"Raman": "2A1g + 2Eg", "infrared": "2A2u + 2Eu"}}, "structure": {"cell": {"a": 4.238, "c": 6.656}, "sites": [["Y", "1a", 0, 0, 0], ["Al", "2d", "1/3", "2/3", 0.3566], ["Ge", "2d", "1/3", "2/3", 0.7398]], "relaxed_in": "r²SCAN", "starting_structure": "a measured one from the Crystallography Open Database"}, "ground_state": {"method": "r²SCAN", "program": "dft", "energy_above_hull_meV_per_atom": 0, "magnetic_order": "none"}, "notes_on_the_results": {"notes": ["In r²SCAN the crystal has no gap, so any laser would be in resonance.", "A separate calculation of its harmonic spectrum, by frozen waves, found no imaginary mode at its own wavevectors."]}, "run_times": {"this_property": ["r²SCAN DFPT Γ-point phonons with their ground state (5 atoms, 972 k-points): 90 s on 16 vCPUs (AMD EPYC)."]}}